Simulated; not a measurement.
{"formula": "Ba2Ca2Sb2F", "space_group": "I4/mmm", "property": "optical response and colour of a metal", "method": {"name": "r²SCAN+rVV10", "program": "dft", "known_error": "In our tests on 21 metals, its reflectance near 633 nm missed the measured one by 4 percentage points in the median, but by 19 to 28 in copper, TiN and AuAl₂, and in an earlier test by 38 in VN."}, "notes": ["The spectrum is that of independent particles, without local fields or spin–orbit coupling. The free electrons' damping isn't calculated, but taken as 0.1 eV. The transitions between bands are smeared by 0.1 eV, and their lifetimes, which would smooth peaks and dips, are left out.", "A reflectance is a flat surface's at normal incidence, and the colour is that of its mirror reflection in daylight. They and ε are means over polarisations. The film is free-standing and has that mean ε, and the sunlight is AM1.5G. The sphere is far smaller than the wavelength, and a value for a range is a mean over photon energy.", "These are the figures of the magnetic order that is given, and can change much with that order. The plasma energy and colour can be far off if the moments are false.", "The lowest plasmon is taken as the first energy at which ε₁ rises through zero with an ε₂ under 2, or under 5 if that zero is sharp. The strongest peak of energy loss can lie far higher. Over 8 eV ε₁ often grazes zero, so the plasmon can be many eV wide, and another zero could have counted. Its energy hasn't been tested against measurement.", "The remaining notes are on the crystal's structure and ground state.", "r²SCAN+rVV10 can give a metal moments that are too large, or that the real one lacks, and can choose the wrong order."], "values": {"unscreened_plasma_energy_of_free_electrons_eV": 1.34, "least_unscreened_plasma_energy_over_polarisations_eV": 1.12, "polarisation_of_plasmon_and_onset": "across c", "lowest_plasmon_eV": 9.48, "interband_onset_eV": 0.41, "reflectance_percent": {"450 nm": 31, "550 nm": 31, "633 nm": 27, "650 nm": 27}, "permittivity_at_633_nm": {"ε1": 8.8, "ε2": 3.9}, "interband_ε2": {"0.5 eV": 1.6, "0.75 eV": 0.97, "1 eV": 3.4, "1.25 eV": 3.6, "1.5 eV": 4.8, "2 eV": 3.8, "3 eV": 8.6, "5 eV": 7.2}, "colour_CIELAB": {"L*": 62, "a*": -3, "b*": -2, "C*": 3}, "sunlight_absorbed_by_an_opaque_piece_percent": 71, "daylight_through_a_10_nm_film_percent": 53, "width_of_hyperbolic_range_eV": 0.0, "absorption_of_a_small_sphere_in_water_um2_per_um3": {"400 to 700 nm": 8.2, "700 to 1350 nm": 3.5}, "mean_interband_ε2_from_800_to_2500_nm": 2.9}, "structure": {"cell": {"a": 4.865, "c": 18.109}, "sites": [["Ba", "4e", 0, 0, 0.1794], ["Ca", "4c", 0, 0.5, 0], ["Sb", "4e", 0, 0, 0.3803], ["F", "2a", 0, 0, 0]], "relaxed_in": "r²SCAN+rVV10", "starting_structure": "a guess, made by putting other elements into another crystal's structure, and relaxing or resizing it with learned potentials"}, "ground_state": {"method": "r²SCAN+rVV10", "program": "dft", "energy_above_hull_meV_per_atom": 21, "magnetic_order": "ferromagnetic", "kind_of_order_is_decided_in_this_method": false}, "notes_on_the_results": {"notes": ["The free electrons' plasma energy is 1.34 eV (1.4 across c and 1.1 along c). The plasmon is given for light polarised across c, where the crystal conducts best. That polarisation's ε₁ first rises through zero at 0.42 eV, but with an ε₂ of 3.9 that is too damped to count as a plasmon. With such a loss a zero counts only if its width is under a fifth of its energy, and this one's width is 0.14 eV, which depends on the assumed damping. The lowest zero that is sharp, or has little loss, is the plasmon at 9.48 eV.", "Up to 8 eV, the mean ε₂ of the transitions between bands has a local peak of 11 at 3.4 eV. For light polarised across c, the ε₂ of the transitions between bands first reaches 1 at 0.41 eV. A clear window, in which it stays under 1 just above the plasmon, is looked for only where the plasmon lies under 5 eV.", "Between 0.5 and 5 eV, a small sphere of it in water absorbs with its most prominent peak at 1.56 eV, where its cross-section for each volume is 5.1 μm² per μm³ and ε is 6.9 + 4.2i for the polarisation that absorbs most. By 5 eV that cross-section has risen further, to 54. The sphere's plasmon needs ε₁ near −3.5 and a small ε₂.", "From 5.12 eV to 5.51 eV, ε₁ is negative for one polarisation and positive for another, and that is the widest of several such stretches. But to count as hyperbolic it has to be larger in size than ε₂ in both, and no such range is 0.05 eV wide. Within that stretch it comes nearest at 5.35 eV, where ε is −1.3 + 7.0i across c and 1.2 + 6.6i along c."]}, "run_times": {"this_property": ["r²SCAN+rVV10 single point with independent-particle optics (7 atoms, 392 k-points, 196-point k-mesh for the optics, 118 bands, k·p interpolation between the k-points, spin-polarised): 31 s on 16 vCPUs (AMD EPYC)."]}}